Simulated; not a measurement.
{"fragment": "cyclo[C(CH(CH3)2)CH(O)CHC(CH3)CHCH]", "formula": "C10H14O", "face": "Ru(0001)", "about": "Part of a network of reactions for the thermal atomic layer deposition of Ru on itself. The slab was cut from the crystal at rev-vdW-DF2's lattice (a = 2.711, c = 4.276 Å), and is 6.4 Å thick, with its lowest 50% of atoms held. In rev-vdW-DF2's tests of this slab with Cl, CO and an adatom, a finer k-mesh than the energies' moved an energy of adsorption by up to 0.01 eV (0.5%), a wider cell (where the site was the same) by 0.01 eV (0.6%), and more held layers by 0.07 eV (3.3%), where the percentages are of those energies' mean size.", "method": "Plane-wave PAW DFT. rev-vdW-DF2 made the structures and vibrations, from starts that learned potentials proposed, and r²SCAN+rVV10, optB88-vdW and RPBE are single points on those structures. optB88-vdW is close kin to rev-vdW-DF2, so their agreement shows little, and RPBE has no dispersion, so it binds large fragments too weakly. A star marks what is adsorbed. Each fragment is alone in its cell on a clean face, where a film that grows is crowded and rough. Energies are electronic, with no zero-point energy unless they say so. The slab is Ru100, with its lowest 50 atoms held, in a cell of 1.59 nm² by 25 Å, with a dipole correction. Its k-mesh is 2×2 shifted for structures and 3×3 shifted for energies, which are extrapolated from a Gaussian smearing of 0.2 eV. Each energy had a search for lower electronic states. rev-vdW-DF2's also tested for a magnet, and the other methods have spin only where it found one. Free molecules and solids were relaxed in rev-vdW-DF2 too, in cells and meshes of their own, and each method has one cutoff for them and the slab. Atoms count as bonded within 1.22 times the sum of their covalent radii plus 0.1 Å, and hollows of different stacking aren't told apart. Wavenumbers are with the slab held still, so by the reduced mass the stretch of a bond to one of its atoms is too low, by up to about half where that atom is much the lighter.", "search": "The learned potential PET-MAD relaxed 112 starts, which were made by docking it at random sites. It then tried 96 changes to the lowest. Another learned potential relaxed 144 more starts. DFT relaxed 4 of the proposed structures.", "known_errors": ["Against 9 binding energies of H, O and small molecules on Ru, Rh and Ir, derived from measurements, the mean absolute error was 0.33 eV (29% of the mean size) in rev-vdW-DF2, 0.49 (43%) in r²SCAN+rVV10, 0.33 (29%) in optB88-vdW and 0.29 (25%) in RPBE. In rev-vdW-DF2, all of them were too strong. RPBE's error is mostly that of NH₃ and two alkanes, which it binds too weakly or not at all. In rev-vdW-DF2, 7 differences between them of over 0.2 eV (0.61 on average) were 25% off, and 100% had the right sign. So rev-vdW-DF2 missed our pass mark (0.2 eV and 25%, with differences under 50% off and 85% right in sign). Trends between faces are barely tested. No measured case had a halogen, a precursor or a large ligand, or was on Mo or a compound.", "A random 75 early fragments were searched again, about three times as hard and from another seed. In rev-vdW-DF2 that found a state over 0.1 eV lower (3% of a mean formation energy) in 6 of them, by at most 0.8 eV. The larger ones among them had had about 50 to 65 starts on PET-MAD, where later ones have 112."], "first_starts_that_became_something_else_on_PET-MAD": {"cyclo[C(CH(CH3)2)C(O)CHC(CH3)CHCH]* + H*": 22, "[CH3][C]1[CH][CH][C]2([CH]([CH3])[CH3])[O][CH]2[CH]1*": 8, "cyclo[C(CH(CH3)2)CH(O)CC(CH3)CHCH]* + H*": 4, "CH3C(CH)CHCHC(CH(CH3)2)CHO*": 4, "others": 15}, "formation_energy_eV": {"reaction": "10 CH4(g) + H2O(g) → cyclo[C(CH(CH3)2)CH(O)CHC(CH3)CHCH]* + 14 H2(g)", "rev-vdW-DF2": 6.67, "r²SCAN+rVV10": 7.44, "optB88-vdW": 6.75, "RPBE": 11.11, "range": "4.44 eV, 56% of their mean size (0.77 eV without RPBE)", "signs": "agree"}, "in_rev-vdW-DF2": {"bonded": "H to 1 Ru; C to 1 Ru (×5); O to 1 Ru", "bonds_to_the_slab_Å": {"H2–Ru(s)": [1.99], "C5–Ru(s)": [2.5], "C6–Ru(s)": [2.15], "C8–Ru(s)": [2.35], "C10–Ru(s)": [2.16], "O23–Ru(s)": [1.97], "C24–Ru(s)": [2.18]}, "own_bonds_Å": {"C1–H2": 1.15, "C1–C5": 1.5, "C5–C6": 1.45, "C6–C8": 1.46, "C8–C10": 1.45, "C10–C11": 1.53, "C11–C13": 1.54, "C11–C17": 1.52, "C10–C21": 1.54, "C21–O23": 1.42, "C5–C24": 1.43, "C21–C24": 1.52}, "bader_charge_e": -0.77, "bader_charges_e": {"C1": -0.03, "C5": -0.07, "C6": -0.12, "C8": -0.14, "C10": -0.11, "C11": 0.07, "C13": 0.02, "C17": 0.02, "C21": 0.54, "O23": -0.95, "C24": -0.12}, "work_function_eV": {"clean": 5.29, "with_it": 4.37}, "d_band_centre_of_the_bonded_atoms_when_clean_eV": -1.46, "largest_move_of_a_slab_atom_Å": 0.07, "wavenumbers_cm-1": "66 79 100 111 148 183 190 210 215 243 271 301 327 342 353 406 415 434 449 484 517 565 586 611 680 759 774 834 854 871 888 904 930 936 954 971 990 1023 1041 1072 1096 1136 1150 1199 1231 1249 1255 1259 1283 1305 1333 1348 1350 1372 1373 1382 1403 1409 1440 1445 1489 2429 2683 2696 2781 2868 2918 2936 2964 3001 3005 3014 3020 3033 3034", "poses_and_their_eV_above_it_on_the_structures_mesh": [["H to 1 Ru; C to 1 Ru (×5); O to 1 Ru", 0.0], ["H to 1 Ru; C to 1 Ru (×4); O to 1 Ru", 0.07], ["H to 1 Ru; C to 1 Ru (×5); O to 1 Ru", 0.11], ["C to 1 Ru (×5); O to 2 Ru", 0.46]], "structure_Å": "C1 0.00 0.00 2.62; H2 -0.58 -0.73 1.95; H3 -0.58 -0.12 3.56; H4 1.01 -0.39 2.77; C5 -0.01 1.44 2.20; C6 -1.29 2.13 2.13; H7 -2.15 1.66 2.62; C8 -1.27 3.58 2.02; H9 -2.23 4.08 2.24; C10 -0.08 4.39 2.21; C11 -0.33 5.72 2.92; H12 -1.14 6.25 2.35; C13 -0.89 5.49 4.34; H14 -1.82 4.91 4.33; H15 -0.16 4.95 4.97; H16 -1.09 6.45 4.83; C17 0.87 6.64 3.01; H18 1.37 6.86 2.02; H19 0.59 7.62 3.42; H20 1.69 6.20 3.61; C21 1.22 3.66 2.58; H22 1.36 3.74 3.69; O23 2.37 4.28 2.02; C24 1.21 2.19 2.21; H25 2.09 1.66 2.59; Ru(s) -0.22 -0.45 0.02; Ru(s) 1.15 1.93 0.04; Ru(s) -1.59 1.94 0.00; Ru(s) -0.25 4.34 0.05; Ru(s) 2.48 4.30 0.05"}, "run_times": ["a search for a fragment's poses with the learned potential PET-MAD (125 atoms): 1,096 s on 16 vCPUs (AMD EPYC).", "relaxations with a learned potential, and not DFT (125 atoms): 17 s on one shared H100.", "rev-vdW-DF2 relaxation of a slab, 5 runs (100 to 125 atoms): 82 to 727 s each on 16 vCPUs (AMD EPYC).", "rev-vdW-DF2 single point on a slab, with a search for lower electronic states, 3 runs (100 to 125 atoms): 47 to 1,263 s each on 16 vCPUs (AMD EPYC).", "r²SCAN+rVV10 single point on a slab, with a search for lower electronic states, 2 runs (100 to 125 atoms): 266 to 486 s each on 16 vCPUs (AMD EPYC).", "optB88-vdW single point on a slab, with a search for lower electronic states, 2 runs (100 to 125 atoms): 78 to 184 s each on 16 vCPUs (AMD EPYC).", "RPBE single point on a slab, with a search for lower electronic states, 2 runs (100 to 125 atoms): 54 to 131 s each on 16 vCPUs (AMD EPYC).", "a run of the DFT code that needed more memory (125 atoms): 1,499 s on 16 vCPUs (AMD EPYC).", "rev-vdW-DF2 single point on a slab, with a search for lower electronic states (125 atoms): 619 s on 32 vCPUs (AMD EPYC).", "rev-vdW-DF2 force constants of an adsorbate by finite differences in the DFT code, 5 runs (125 atoms): 1,411 to 2,011 s each on 16 vCPUs (AMD EPYC)."]}